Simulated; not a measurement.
{"formula": "HgZn3S4", "space_group": "Pmn2_1", "property": "electric field gradients and quadrupole couplings", "method": {"name": "r²SCAN", "program": "dft", "known_error": "These runs use's own PAW data, which differ from the ground state's."}, "notes": ["The gradients are for atoms at rest. Vzz is the tensor's principal value of largest size. A coupling is the size of eQVzz/h, for the isotope's tabulated quadrupole moment Q (Stone, IAEA, INDC(NDS)-0833, 2021). A site's number counts its element's sites in the structure's order.", "Spin–orbit coupling is left out, which can move the gradients at and beside Hg. In our tests it moved some heavy elements' by next to nothing, and Bi's in Bi₂Se₃ by over half.", "We haven't compared a gradient at Hg with measurement, so the known error doesn't cover it.", "The remaining notes are on the crystal's structure and ground state.", "The gap in r²SCAN is typically 20 to 30% too narrow, by our tests."], "structure": {"cell": {"a": 7.788, "b": 6.739, "c": 6.4}, "sites": [["Hg", "2a", 0, 0.1646, 0], ["Zn", "2a", 0, 0.8254, 0.495], ["Zn", "4b", 0.2494, 0.3358, 0.4933], ["S", "2a", 0, 0.1605, 0.3981], ["S", "2a", 0, 0.8086, 0.86], ["S", "4b", 0.2352, 0.657, 0.3584]], "relaxed_in": "r²SCAN", "starting_structure": "a calculated one from the Alexandria database"}, "values": {"sites": {"Hg": {"Vzz_1e21_V_per_m2": -2.23, "asymmetry": 0.08, "Vzz_axis": "at 17° to its shortest bond (to S)", "isotope": "201Hg", "quadrupole_coupling_size_MHz": 20.9, "highest_NQR_line_MHz": 10.5}, "Zn1": {"Vzz_1e21_V_per_m2": -1.14, "asymmetry": 0.14, "isotope": "67Zn", "quadrupole_coupling_size_MHz": 3.35, "highest_NQR_line_MHz": 1.0}, "Zn2": {"Vzz_1e21_V_per_m2": 0.77, "asymmetry": 0.75, "isotope": "67Zn", "quadrupole_coupling_size_MHz": 2.27, "highest_NQR_line_MHz": 0.625}, "S1": {"Vzz_1e21_V_per_m2": 2.12, "asymmetry": 0.1, "isotope": "33S", "quadrupole_coupling_size_MHz": 3.56, "highest_NQR_line_MHz": 1.78}, "S2": {"Vzz_1e21_V_per_m2": 1.67, "asymmetry": 0.45, "isotope": "33S", "quadrupole_coupling_size_MHz": 2.81, "highest_NQR_line_MHz": 1.45}, "S3": {"Vzz_1e21_V_per_m2": 2.02, "asymmetry": 0.35, "isotope": "33S", "quadrupole_coupling_size_MHz": 3.39, "highest_NQR_line_MHz": 1.73}}}, "ground_state": {"method": "r²SCAN", "program": "dft", "energy_above_hull_meV_per_atom": 16, "magnetic_order": "none"}, "notes_on_the_results": {"notes": ["Among the atoms of Hg, Vzz lies along 2 different directions."]}, "run_times": {"this_property": ["r²SCAN single point with electric field gradients (16 atoms, 120 k-points): 35 s on 4 vCPUs (Intel Xeon)."]}}